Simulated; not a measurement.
{"formula": "MnF2", "space_group": "P4_2/mnm", "property": "sound speeds, the Debye temperature, and rough estimates of the thermal conductivity", "method": {"name": "Christoffel's equation for sound, starting from the crystal as relaxed in PBEsol", "program": "dft", "run_in": "PBEsol", "by_quantity": ["Debye temperature, longitudinal speed of sound, transverse speed of sound: PBEsol, from the elastic constants"], "in_general": "The elastic constants, from strained cells in the ground state's own method, give the speeds and the Debye temperature. Cahill's model gives the conductivity of a glass, and Slack's formula a rough one for the crystal, with no scattering calculated and the anharmonicity guessed from Poisson's ratio. In our test on 51 measured crystals, with r²SCAN's elastic constants, Slack's was typically off by a factor of 2.6, either way. The ground state's own program gives the stresses. Our own scripts fit the elastic constants to them, and apply the published formulas."}, "structure": {"cell": {"a": 4.854, "c": 3.273}, "sites": [["Mn", "2a", 0, 0, 0], ["F", "4f", 0.3031, 0.3031, 0]], "relaxed_in": "PBEsol", "starting_structure": "a measured one from the Crystallography Open Database"}, "values": {"longitudinal_sound_speed_of_a_polycrystal_in_km/s": 5.72, "shear_sound_speed_of_a_polycrystal_in_km/s": 2.62, "Debye_mean_of_the_sound_speeds_in_km/s": 2.87, "highest_sound_speed_in_any_direction_in_km/s": 6.38, "lowest_sound_speed_in_any_direction_in_km/s": 1.61, "acoustic_impedance_of_a_polycrystal_in_MRayl": 22.9, "Debye_temperature_from_the_elastic_constants_in_K": 365, "least_lattice_thermal_conductivity_at_300_K_by_Cahill's_model_in_W/(m_K)": 0.97, "lattice_thermal_conductivity_at_300_K_by_Slack's_formula_in_W/(m_K)": 2.0}, "notes_on_the_results": {"notes": ["Sound, from the elastic constants by the DFT code's PBEsol: in a polycrystal 5.72 km/s lengthwise and 2.62 in shear, from a bulk modulus of 94.1 GPa, a shear modulus of 27.5 GPa and a density of 4.00 g/cm³. Its acoustic impedance is 22.9 MRayl.", "The three waves' speeds in km/s are 5.16, 4.08 and 2.54 along a; 6.34, 2.54 and 2.54 along c. Over all directions they range from 1.61 to 6.38.", "Debye temperature: 365 K, from a mean speed of 2.87 km/s, which is over the single crystal's directions and weights the slowest waves most.", "Cahill's model gives 0.97 W/(m K) at 300 K for the conductivity that its lattice would have as a glass, which is roughly the least that it could have.", "Slack's formula gives 2 W/(m K) at 300 K, for 6 atoms in the primitive cell and a Grüneisen parameter of 2.28, which is only guessed from Poisson's ratio, 0.37. No scattering of phonons was calculated."]}, "run_times": {"this_calculation": ["PBEsol relaxation in a fixed cell for the elastic constants, 2 runs (6 atoms, 216 k-points, spin-polarised, 3 steps): 7 to 10 s each on 16 vCPUs (Intel Xeon).", "PBEsol relaxation in a fixed cell for the elastic constants, 3 runs (6 atoms, 216 k-points, spin-polarised): from 5 s (1 step) to 22 s (4 steps) on 4 vCPUs (Intel Xeon), summing to 39 s.", "Together these used 7.1 vCPU-minutes."]}}